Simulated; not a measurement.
{"formula": "ZrRhSi", "space_group": "Pnma", "property": "orbital make-up of the electronic states", "method": {"name": "r²SCAN, with Löwdin's projections of the states", "program": "our DFT code", "known_error": "In our tests on 61 crystals, our DFT code and VASP agreed within 0.05 eV on a centre and 1 point on a share nine times in ten, but another choice of orbitals often changes a share by 10 to 60% of itself, and typically moves a centre by 0.1 eV, or by 0.3 for an early metal's d and 0.7 for a metal's p."}, "notes": ["Our DFT code projects the states on free atoms' orbitals, made orthogonal by Löwdin's method, and our own script averages over energy, so counts and shares are approximate.", "A shell's centre is the mean energy of the middle 80% of its filled states, over all its element's atoms, and its marks are the means around their 10% and 90% points. Its count includes its share of the bonds, so a formally empty shell has one too.", "Energies are from the Fermi level, and states are counted down to −12 eV, or −17 for Zr 4d and Si 3p. A shell may have gaps between its marks, so its centre is a mean and needn't be a level. Weight in a distant band can pull a mark far out, and the centre too.", "Densities of states are of both spins, and are converged to about 5%, except beside narrow peaks and in dips. Those at the Fermi level are averaged over about 0.1 eV, so beside a steep edge they take in its tail.", "The rest of the states lies in shells that aren't named, such as most elements' outer s, or in no orbital, as between the atoms. Most metals' empty p shells aren't projected on, so their neighbours' counts and shares take in part of that weight."], "structure": {"cell": {"a": 6.576, "b": 3.929, "c": 7.431}, "sites": [["Zr", "4c", 0.0176, 0.25, 0.1867], ["Rh", "4c", 0.1471, 0.25, 0.5669], ["Si", "4c", 0.2762, 0.25, 0.8859]], "relaxed_in": "r²SCAN", "starting_structure": "a calculated one from the Open Quantum Materials Database"}, "values": {"filled_shells": {"Zr 4d": {"electrons_per_atom": 3.0, "centre_eV": -2.37, "lower_mark_eV": -6.3, "upper_mark_eV": -0.3}, "Rh 4d": {"electrons_per_atom": 8.3, "centre_eV": -3.2, "lower_mark_eV": -5.1, "upper_mark_eV": -1.3}, "Si 3p": {"electrons_per_atom": 2.9, "centre_eV": -3.5, "lower_mark_eV": -5.5, "upper_mark_eV": -0.8}}, "states_at_the_fermi_level_per_eV_per_atom": 0.61, "mean_states_per_eV_per_atom_in_ranges_from_the_fermi_level": {"−1.5 to 0 eV": 0.64, "−0.3 to 0 eV": 0.67, "0 to 0.3 eV": 0.62, "0 to 1.5 eV": 0.46}, "shares_at_the_fermi_level_percent": {"Zr 4d": 50, "Rh 4d": 29, "Si 3p": 14, "the rest": 7}, "states_at_the_fermi_level_per_eV_per_atom_of_its_element": {"Zr 4d": 0.9, "Rh 4d": 0.53, "Si 3p": 0.26}}, "ground_state": {"method": "r²SCAN", "program": "our DFT code", "energy_above_hull_meV_per_atom": 0, "magnetic_order": "none"}, "notes_on_the_results": {"notes": ["Within 1.5 eV of the Fermi level the density of states, per eV and atom and averaged over about 0.1 eV, is highest (1.03) at the lower end of that range. Within 1.5 eV of the Fermi level it is lowest (0.089) at +0.70 eV."]}, "run_times": {"this_property": ["Our DFT code, r²SCAN single point with density of states (12 atoms, 270 k-points, 1,530-point k-mesh for the density of states): 35 s on 16 vCPUs (AMD EPYC)."]}}